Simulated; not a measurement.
{"material": "IrSi on c-BN(110)", "family": "contacts to nitride semiconductors", "design": {"semiconductor": "c-BN", "face": "(110)", "contact": "IrSi"}, "name": "IrSi on c-BN(110)", "semiconductor": "c-BN", "semiconductor_face": "(110)", "contact": "IrSi", "contact_structure": "MnP type", "contact_space_group": "Pnma", "spin": "none, so any magnetic order is left out", "terminating_element": null, "segregated_element": null, "method": "Periodic cells of alternating semiconductor and contact, each with two interfaces and its own orientation of the contact, which takes the strain. The learned potential PET-MAD chose each cell's endings and arrangement. Our DFT code then relaxed all but the semiconductor's middle in r²SCAN (PAW, 480 eV). A barrier joins r²SCAN's Fermi level to the bulk's HSE06 band edges through the electrostatic potential in that middle, with spin–orbit coupling in the valence edge. It and the interface energy are means of the cell's two interfaces. The interface energy is against the bulk semiconductor and the strained contact, whose strain energy is the learned potential's, at the chemical potentials given, which are in the middle of any range that is left free, and against the pure element for any added atoms. That with no reservoir has each cell at the potentials that favour it least, of those that the two crystals allow. A relaxation has settled once its forces are under 0.12 eV/Å and the next step promises under 0.03 eV, or once they are under 0.35 eV/Å and two steps have gained under 0.03 eV.", "check_against_measurements": {"summary": "This method failed its comparison with measurements on such contacts. Against published electron barriers of 13 contacts on GaN and AlN, it was 1.16 eV off (root mean square), though studies of n-type and p-type layers differ by more than that among themselves. Within one study, the difference between two contacts was 1.00 eV off, which is worse than the 0.42 eV of predicting none. AlGaN₂, BN, most compounds and interface energies are unchecked. That comparison came before the search was made to favour stoichiometric faces, and a rerun of most of its cases was still worse than predicting none. The calculated gaps of GaN and AlN are 3.15 and 5.61 eV, against a measured 3.43 (Liu et al., MRS Proceedings) and 6.02 (Physical Review B 82, 075208, 2010). So these values are this method's, and aren't known to be a real contact's.", "properties": {}}, "notes": ["with one cell, the barrier is that of the arrangement found, and another search could give a different one", "every interface is clean and at 0 K; the search lets the outer 3 to 4 Å of each crystal mix, which for a reactive metal can take up most or all of the contact, as that may be only 11 Å thick", "the search is short and can miss the lowest arrangement, and the barriers have no image lowering or band bending", "the k-mesh is shifted to leave out the zone's centre, so states at a band's very edge aren't sampled; a negative barrier means that the Fermi level lies in the band, and its size is rough", "VASP supplied the band edges' small steps from the k-mesh to the true extrema, and the spin–orbit shift", "in choosing the cells, any more or less N than a stoichiometric face has was priced at whichever end of the semiconductor's range of chemical potentials favours it least"], "caution": "Some of these results are doubtful; see the notes after them.", "electron_barrier_eV": 3.36, "hole_barrier_eV": 2.42, "hse06_band_gap_eV": 5.78, "interface_energy_J_per_m2": 4.11, "interface_energy_with_no_reservoir_J_per_m2": 4.11, "values_are": "means over the cells", "cells_without_a_result": 0, "barrier_standard_error_eV": 0.27, "barrier_standard_error_is": "from the 0.27 eV by which such a contact's cells usually scatter", "chemical_potentials_against_the_elements_eV": {"B": -1.32, "N": -1.32, "Ir": -0.73, "Si": -0.73}, "cells": [{"contact_face": "(101)", "contact_strains_percent": [5.8, -3.8], "area_angstrom2": 55.4, "formula": "B90Ir24N90Si24", "electron_barrier_eV": 3.36, "hole_barrier_eV": 2.42, "interface_energy_J_per_m2": 4.11, "k_mesh": [4, 4, 1], "largest_force_eV_per_angstrom": 0.137, "relaxation_settled": true, "thickest_mixed_layer_angstrom": 0.0, "contact_atoms": 48, "contact_atoms_over_3.6_angstrom_from_the_semiconductors": 32, "structure_from_the_learned_potential": {"lattice_angstrom": [[5.11, 3.613, 0.0], [-5.11, 7.227, 0.0], [-0.833, -5.24, 32.222]], "species": ["Si", "Si", "Si", "Si", "Ir", "Ir", "Ir", "Ir", "Ir", "Ir", "Si", "Si", "Si", "Ir", "Si", "Ir", "B", "B", "N", "N", "N", "B", "B", "N", "N", "N", "B", "B", "N", "N", "B", "B", "B", "B", "N", "N", "B", "N", "N", "B", "N", "B", "N", "B", "N", "N", "N", "B", "B", "B", "N", "B", "N", "B", "B", "N", "N", "B", "B", "B", "B", "N", "N", "N", "B", "N", "B", "B", "N", "N", "N", "B", "B", "N", "B", "N", "N", "N", "N", "N", "N", "N", "B", "B", "B", "B", "B", "B", "N", "N", "N", "N", "N", "N", "B", "B", "B", "B", "B", "B", "N", "N", "N", "N", "N", "N", "B", "B", "B", "B", "B", "B", "N", "N", "N", "N", "N", "N", "B", "B", "B", "B", "B", "B", "N", "N", "N", "N", "N", "N", "B", "B", "B", "B", "B", "B", "N", "N", "N", "N", "N", "N", "B", "B", "B", "B", "B", "B", "B", "N", "N", "N", "B", "B", "N", "B", "B", "B", "N", "N", "N", "N", "N", "B", "B", "B", "N", "B", "N", "N", "B", "B", "B", "N", "N", "B", "B", "B", "N", "B", "N", "B", "N", "N", "N", "B", "B", "N", "B", "N", "N", "N", "N", "B", "B", "B", "Ir", "Si", "Ir", "Si", "Si", "Si", "Ir", "Ir", "Ir", "Si", "Ir", "Ir", "Ir", "Si", "Si", "Si", "Si", "Si", "Si", "Si", "Ir", "Ir", "Ir", "Ir", "Ir", "Ir", "Ir", "Ir", "Si", "Si", "Si", "Si"], "cartesian_positions_angstrom": [[0.046, 0.458, -14.04], [2.585, 2.209, -13.949], [-2.822, 4.491, -13.694], [-0.202, 6.338, -13.672], [-2.607, 6.905, -13.639], [-0.049, 8.784, -13.606], [1.195, 4.155, -13.499], [-1.407, 2.377, -13.367], [1.031, 1.335, -11.917], [-1.232, 5.034, -11.892], [-0.241, 10.284, -11.33], [2.34, 6.87, -11.278], [0.354, 3.519, -11.168], [2.722, 4.212, -11.171], [-2.299, 7.206, -11.166], [0.054, 7.728, -11.118], [1.297, 1.854, -9.609], [-1.262, 5.464, -9.595], [-2.589, 6.285, -9.577], [2.598, 2.696, -9.567], [-0.01, 2.683, -9.558], [3.772, 5.415, -9.553], [1.204, 9.021, -9.537], [0.037, 6.294, -9.525], [2.553, 6.332, -9.5], [-0.01, 9.925, -9.502], [-1.24, 9.024, -9.504], [1.318, 5.448, -9.475], [1.283, 0.904, -8.345], [-1.272, 4.518, -8.328], [-2.571, 7.216, -8.299], [-0.001, 0.026, -8.296], [2.573, 3.595, -8.287], [-0.009, 3.609, -8.298], [1.282, 4.487, -8.286], [3.832, 4.513, -8.282], [-2.55, 3.644, -8.276], [-1.28, 8.086, -8.279], [1.273, 8.118, -8.274], [0.011, 7.2, -8.262], [-2.562, 6.319, -7.024], [1.281, 1.81, -7.028], [-0.003, 2.709, -7.025], [-1.277, 5.422, -7.018], [2.56, 2.701, -7.016], [2.558, 6.328, -7.01], [-0.004, 9.938, -7.017], [-1.278, 1.808, -7.004], [-3.838, 5.423, -7.002], [-1.276, 9.022, -7.004], [0.004, 6.311, -6.996], [1.286, 5.416, -6.994], [1.274, 0.901, -5.758], [-0.003, 3.613, -5.742], [-2.557, 7.227, -5.74], [3.831, 4.515, -5.74], [-1.282, 4.515, -5.75], [-2.558, 3.615, -5.733], [0.004, 7.228, -5.728], [-0.002, -0.001, -5.739], [2.557, 3.61, -5.735], [1.277, 8.135, -5.734], [1.277, 4.51, -5.738], [-1.278, 8.124, -5.738], [1.276, 1.806, -4.47], [0.0, 2.712, -4.472], [-1.276, 1.809, -4.463], [-1.275, 5.422, -4.465], [-2.554, 6.324, -4.471], [2.554, 6.324, -4.466], [0.002, 6.324, -4.466], [-3.833, 5.426, -4.458], [-1.278, 9.034, -4.462], [2.553, 2.708, -4.468], [1.279, 5.42, -4.46], [-0.003, 9.938, -4.468], [1.278, 8.13, -3.194], [1.278, 0.903, -3.194], [3.832, 4.517, -3.194], [-1.278, 4.517, -3.194], [-1.278, 8.13, -3.194], [1.278, 4.517, -3.194], [-2.555, 7.227, -3.194], [2.555, 3.613, -3.194], [0.0, 3.613, -3.194], [0.0, 7.227, -3.194], [-5.11, 7.227, -3.194], [-2.555, 3.613, -3.194], [-2.555, 6.323, -1.916], [2.555, 2.71, -1.916], [0.0, 2.71, -1.916], [0.0, 6.323, -1.916], [0.0, 9.936, -1.916], [2.555, 6.323, -1.916], [-1.278, 9.033, -1.916], [-1.278, 1.807, -1.916], [1.278, 5.42, -1.916], [-3.832, 5.42, -1.916], [1.278, 1.807, -1.916], [-1.278, 5.42, -1.916], [-1.278, 8.13, -0.639], [3.832, 4.517, -0.639], [1.278, 4.517, -0.639], [1.278, 8.13, -0.639], [1.278, 0.903, -0.639], [-1.278, 4.517, -0.639], [-5.11, 7.227, -0.639], [0.0, 3.613, -0.639], [-2.555, 3.613, -0.639], [-2.555, 7.227, -0.639], [2.555, 3.613, -0.639], [0.0, 7.227, -0.639], [0.0, 9.936, 0.639], [0.0, 2.71, 0.639], [2.555, 6.323, 0.639], [-2.555, 6.323, 0.639], [2.555, 2.71, 0.639], [0.0, 6.323, 0.639], [1.278, 1.807, 0.639], [1.278, 5.42, 0.639], [-1.278, 5.42, 0.639], [-1.278, 9.033, 0.639], [-1.278, 1.807, 0.639], [-3.832, 5.42, 0.639], [1.278, 0.903, 1.916], [1.278, 4.517, 1.916], [-1.278, 4.517, 1.916], [-1.278, 8.13, 1.916], [3.832, 4.517, 1.916], [1.278, 8.13, 1.916], [2.555, 3.613, 1.916], [-2.555, 3.613, 1.916], [0.0, 7.227, 1.916], [-5.11, 7.227, 1.916], [0.0, 3.613, 1.916], [-2.555, 7.227, 1.916], [2.555, 2.71, 3.194], [2.555, 6.323, 3.194], [0.0, 6.323, 3.194], [0.0, 9.936, 3.194], [0.0, 2.71, 3.194], [-2.555, 6.323, 3.194], [-1.278, 1.807, 3.194], [-1.278, 5.42, 3.194], [-3.832, 5.42, 3.194], [1.278, 1.807, 3.194], [1.278, 5.42, 3.194], [-1.278, 9.033, 3.194], [-2.553, 7.224, 4.46], [1.279, 0.896, 4.465], [1.273, 4.515, 4.465], [-1.28, 8.128, 4.467], [2.553, 3.615, 4.463], [-0.001, 3.609, 4.457], [-1.279, 4.512, 4.463], [-2.557, 3.612, 4.467], [-0.001, 7.226, 4.466], [-0.002, -0.002, 4.466], [1.276, 8.13, 4.478], [3.829, 4.515, 4.478], [-2.552, 6.315, 5.735], [0.002, 2.693, 5.725], [2.549, 2.714, 5.745], [-1.287, 9.035, 5.736], [1.281, 1.797, 5.728], [-1.276, 5.414, 5.726], [-0.009, 9.933, 5.746], [1.271, 5.422, 5.728], [2.545, 6.32, 5.75], [-0.003, 6.327, 5.741], [-1.282, 1.806, 5.752], [-3.832, 5.425, 5.748], [-2.539, 7.205, 7.01], [-1.288, 8.132, 7.019], [-3.83, 8.097, 7.023], [2.553, 3.641, 7.017], [0.006, 3.59, 6.98], [5.09, 3.61, 7.02], [1.27, 4.504, 6.996], [-2.57, 3.602, 7.03], [-1.281, 4.478, 6.997], [-0.008, 7.259, 7.017], [3.83, 4.516, 7.068], [1.278, 8.131, 7.059], [2.549, 2.722, 8.272], [1.307, 1.847, 8.21], [-1.24, 5.405, 8.226], [-2.516, 6.295, 8.274], [-1.345, 9.033, 8.298], [0.032, 2.688, 8.24], [-0.02, 9.915, 8.275], [2.52, 6.289, 8.308], [-0.018, 6.322, 8.215], [-3.827, 5.472, 8.311], [1.196, 5.41, 8.259], [-1.259, 1.859, 8.339], [-2.387, 7.752, 9.906], [-2.291, 3.548, 9.91], [0.032, 4.136, 9.814], [-4.748, 7.175, 9.857], [2.31, 3.416, 10.037], [-0.227, 6.62, 10.062], [-4.041, 5.001, 10.602], [3.927, 5.067, 10.648], [-0.176, 5.302, 12.306], [-2.525, 5.858, 12.343], [-1.548, 9.701, 11.999], [-2.705, 3.314, 12.368], [-4.038, 7.842, 12.242], [-0.064, 7.678, 12.485], [-0.306, 2.664, 12.692], [2.278, 4.502, 12.673], [2.122, 1.946, 13.861], [-0.492, 0.099, 13.896], [-0.798, 6.036, 14.479], [-3.335, 4.244, 14.466], [0.756, 3.892, 14.562], [-1.838, 2.091, 14.648], [-0.642, 8.536, 14.634], [-3.135, 6.652, 14.637], [2.049, 1.995, 16.331], [-0.473, 0.221, 16.345], [0.736, 6.587, 16.312], [-1.812, 4.776, 16.338], [2.277, 4.438, 16.463], [-0.316, 2.682, 16.456], [-0.691, 8.531, 17.051], [-3.193, 6.734, 17.062]]}, "structure_relaxed_in_r2scan": {"lattice_angstrom": [[5.11, 3.613, 0.0], [-5.11, 7.227, 0.0], [-0.817, -5.311, 32.207]], "species": ["Si", "Si", "Si", "Si", "Ir", "Ir", "Ir", "Ir", "Ir", "Ir", "Si", "Si", "Si", "Ir", "Si", "Ir", "B", "B", "N", "N", "N", "B", "B", "N", "N", "N", "B", "B", "N", "N", "B", "B", "B", "B", "N", "N", "B", "N", "N", "B", "N", "B", "N", "B", "N", "N", "N", "B", "B", "B", "N", "B", "N", "B", "B", "N", "N", "B", "B", "B", "B", "N", "N", "N", "B", "N", "B", "B", "N", "N", "N", "B", "B", "N", "B", "N", "N", "N", "N", "N", "N", "N", "B", "B", "B", "B", "B", "B", "N", "N", "N", "N", "N", "N", "B", "B", "B", "B", "B", "B", "N", "N", "N", "N", "N", "N", "B", "B", "B", "B", "B", "B", "N", "N", "N", "N", "N", "N", "B", "B", "B", "B", "B", "B", "N", "N", "N", "N", "N", "N", "B", "B", "B", "B", "B", "B", "N", "N", "N", "N", "N", "N", "B", "B", "B", "B", "B", "B", "B", "N", "N", "N", "B", "B", "N", "B", "B", "B", "N", "N", "N", "N", "N", "B", "B", "B", "N", "B", "N", "N", "B", "B", "B", "N", "N", "B", "B", "B", "N", "B", "N", "B", "N", "N", "N", "B", "B", "N", "B", "N", "N", "N", "N", "B", "B", "B", "Ir", "Si", "Ir", "Si", "Si", "Si", "Ir", "Ir", "Ir", "Si", "Ir", "Ir", "Ir", "Si", "Si", "Si", "Si", "Si", "Si", "Si", "Ir", "Ir", "Ir", "Ir", "Ir", "Ir", "Ir", "Ir", "Si", "Si", "Si", "Si"], "cartesian_positions_angstrom": [[0.064, 0.448, -14.085], [2.599, 2.22, -13.906], [-2.81, 4.499, -13.698], [-0.186, 6.368, -13.705], [-2.584, 6.89, -13.634], [-0.048, 8.787, -13.612], [1.196, 4.228, -13.455], [-1.438, 2.414, -13.356], [0.983, 1.259, -11.965], [-1.177, 5.048, -11.915], [-0.23, 10.208, -11.319], [2.366, 6.991, -11.26], [0.376, 3.462, -11.199], [2.767, 4.203, -11.179], [-2.296, 7.23, -11.163], [0.061, 7.739, -11.099], [1.295, 1.852, -9.631], [-1.271, 5.463, -9.619], [-2.589, 6.286, -9.588], [2.593, 2.7, -9.582], [-0.005, 2.691, -9.574], [3.766, 5.413, -9.575], [1.197, 9.022, -9.541], [0.034, 6.292, -9.541], [2.552, 6.345, -9.519], [-0.017, 9.931, -9.496], [-1.246, 9.025, -9.509], [1.316, 5.479, -9.449], [1.285, 0.904, -8.351], [-1.273, 4.52, -8.341], [-2.572, 7.215, -8.313], [-0.007, 0.037, -8.306], [2.573, 3.599, -8.307], [-0.01, 3.61, -8.315], [1.284, 4.498, -8.299], [3.825, 4.524, -8.294], [-2.553, 3.652, -8.288], [-1.281, 8.097, -8.285], [1.272, 8.126, -8.275], [0.009, 7.214, -8.275], [-2.559, 6.322, -7.025], [1.279, 1.812, -7.046], [-0.002, 2.713, -7.028], [-1.276, 5.427, -7.036], [2.556, 2.705, -7.021], [2.555, 6.334, -7.015], [-0.005, 9.948, -7.017], [-1.28, 1.814, -7.022], [-3.84, 5.432, -7.015], [-1.279, 9.031, -7.015], [0.005, 6.317, -7.005], [1.283, 5.421, -7.003], [1.276, 0.907, -5.758], [-0.002, 3.616, -5.751], [-2.558, 7.23, -5.749], [3.832, 4.522, -5.743], [-1.28, 4.522, -5.754], [-2.556, 3.62, -5.741], [0.0, 7.229, -5.736], [-0.002, 0.003, -5.746], [2.558, 3.613, -5.746], [1.275, 8.136, -5.741], [1.28, 4.515, -5.741], [-1.278, 8.13, -5.741], [1.277, 1.809, -4.474], [0.0, 2.713, -4.474], [-1.277, 1.81, -4.468], [-1.278, 5.423, -4.469], [-2.556, 6.325, -4.472], [2.555, 6.326, -4.469], [0.0, 6.324, -4.467], [-3.833, 5.422, -4.466], [-1.279, 9.035, -4.466], [2.554, 2.711, -4.471], [1.279, 5.422, -4.464], [-0.001, 9.938, -4.467], [1.278, 8.13, -3.194], [1.278, 0.903, -3.194], [3.832, 4.517, -3.194], [-1.278, 4.517, -3.194], [-1.278, 8.13, -3.194], [1.278, 4.517, -3.194], [-2.555, 7.227, -3.194], [2.555, 3.613, -3.194], [0.0, 3.613, -3.194], [0.0, 7.227, -3.194], [-5.11, 7.227, -3.194], [-2.555, 3.613, -3.194], [-2.555, 6.323, -1.916], [2.555, 2.71, -1.916], [0.0, 2.71, -1.916], [0.0, 6.323, -1.916], [0.0, 9.936, -1.916], [2.555, 6.323, -1.916], [-1.278, 9.033, -1.916], [-1.278, 1.807, -1.916], [1.278, 5.42, -1.916], [-3.832, 5.42, -1.916], [1.278, 1.807, -1.916], [-1.278, 5.42, -1.916], [-1.278, 8.13, -0.639], [3.832, 4.517, -0.639], [1.278, 4.517, -0.639], [1.278, 8.13, -0.639], [1.278, 0.903, -0.639], [-1.278, 4.517, -0.639], [-5.11, 7.227, -0.639], [0.0, 3.613, -0.639], [-2.555, 3.613, -0.639], [-2.555, 7.227, -0.639], [2.555, 3.613, -0.639], [0.0, 7.227, -0.639], [0.0, 9.936, 0.639], [0.0, 2.71, 0.639], [2.555, 6.323, 0.639], [-2.555, 6.323, 0.639], [2.555, 2.71, 0.639], [0.0, 6.323, 0.639], [1.278, 1.807, 0.639], [1.278, 5.42, 0.639], [-1.278, 5.42, 0.639], [-1.278, 9.033, 0.639], [-1.278, 1.807, 0.639], [-3.832, 5.42, 0.639], [1.278, 0.903, 1.916], [1.278, 4.517, 1.916], [-1.278, 4.517, 1.916], [-1.278, 8.13, 1.916], [3.832, 4.517, 1.916], [1.278, 8.13, 1.916], [2.555, 3.613, 1.916], [-2.555, 3.613, 1.916], [0.0, 7.227, 1.916], [-5.11, 7.227, 1.916], [0.0, 3.613, 1.916], [-2.555, 7.227, 1.916], [2.555, 2.71, 3.194], [2.555, 6.323, 3.194], [0.0, 6.323, 3.194], [0.0, 9.936, 3.194], [0.0, 2.71, 3.194], [-2.555, 6.323, 3.194], [-1.278, 1.807, 3.194], [-1.278, 5.42, 3.194], [-3.832, 5.42, 3.194], [1.278, 1.807, 3.194], [1.278, 5.42, 3.194], [-1.278, 9.033, 3.194], [-2.552, 7.225, 4.469], [1.278, 0.899, 4.468], [1.274, 4.516, 4.464], [-1.278, 8.134, 4.472], [2.553, 3.615, 4.469], [-0.003, 3.612, 4.46], [-1.28, 4.513, 4.462], [-2.557, 3.611, 4.473], [-0.001, 7.228, 4.471], [-0.0, -0.005, 4.476], [1.278, 8.13, 4.479], [3.832, 4.512, 4.478], [-2.555, 6.32, 5.743], [-0.001, 2.699, 5.727], [2.555, 2.716, 5.749], [-1.278, 9.04, 5.752], [1.28, 1.81, 5.725], [-1.281, 5.416, 5.735], [0.0, 9.94, 5.757], [1.272, 5.427, 5.737], [2.551, 6.318, 5.75], [-0.005, 6.33, 5.739], [-1.281, 1.807, 5.758], [-3.83, 5.423, 5.766], [-2.534, 7.212, 7.032], [-1.285, 8.139, 7.024], [-3.826, 8.114, 7.026], [2.553, 3.645, 7.025], [0.003, 3.604, 6.989], [5.096, 3.611, 7.041], [1.272, 4.508, 6.998], [-2.574, 3.601, 7.036], [-1.283, 4.482, 7.001], [-0.005, 7.263, 7.028], [3.833, 4.514, 7.073], [1.284, 8.133, 7.069], [2.54, 2.722, 8.293], [1.298, 1.892, 8.149], [-1.241, 5.404, 8.231], [-2.51, 6.305, 8.29], [-1.346, 9.017, 8.321], [0.029, 2.688, 8.253], [-0.008, 9.922, 8.295], [2.525, 6.28, 8.306], [-0.01, 6.316, 8.205], [-3.816, 5.467, 8.346], [1.196, 5.407, 8.258], [-1.266, 1.85, 8.351], [-2.294, 7.75, 9.923], [-2.276, 3.575, 9.889], [0.052, 4.125, 9.814], [-4.716, 7.116, 9.896], [2.344, 3.507, 10.03], [-0.211, 6.533, 10.038], [-4.07, 4.912, 10.635], [3.98, 5.066, 10.667], [-0.166, 5.211, 12.346], [-2.511, 5.806, 12.348], [-1.552, 9.695, 12.023], [-2.655, 3.269, 12.356], [-3.972, 7.837, 12.22], [-0.024, 7.578, 12.515], [-0.271, 2.631, 12.73], [2.28, 4.463, 12.704], [2.149, 1.924, 13.876], [-0.445, 0.069, 13.871], [-0.79, 6.002, 14.501], [-3.321, 4.21, 14.449], [0.77, 3.86, 14.618], [-1.805, 2.054, 14.655], [-0.621, 8.493, 14.628], [-3.127, 6.626, 14.637], [2.114, 1.937, 16.311], [-0.44, 0.157, 16.31], [0.784, 6.561, 16.31], [-1.819, 4.706, 16.319], [2.314, 4.382, 16.454], [-0.268, 2.603, 16.452], [-0.66, 8.501, 17.066], [-3.169, 6.667, 17.065]]}}], "notes_on_the_results": {"notes": ["the learned potential has this contact's own cell up to 5% from r²SCAN's, so its choice of cells, and the strain energy that the interface energy rests on, are less sure"]}, "run_times": ["structure search with the learned potential PET-MAD (228 atoms): 1,402 s on 16 vCPUs (AMD EPYC).", "r²SCAN relaxation in our DFT code (228 atoms): 373 s on 16 vCPUs (Intel Xeon).", "r²SCAN single point in our DFT code (228 atoms): 779 s on 16 vCPUs (Intel Xeon)."]}